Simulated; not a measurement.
{"formula": "VRu2Ir", "space_group": "Ama2", "property": "magnetic moments under pressure", "method": {"name": "r²SCAN, from cells of slightly less and more volume with the shape and atoms relaxed, at 0 K", "program": "dft", "known_error": "In our tests of r²SCAN on three strongly magnetic metals, the net moment's fall with pressure was within 12% of the measured one in two of them, but three times too small in YFe₂, and in 29 crystals whose d ln m/d ln V was 1 or more, another meta-GGA found no magnetic order in half, and typically differed by a factor of two in the rest."}, "notes": ["The values leave out spin–orbit coupling.", "The remaining notes are on the crystal's structure and ground state.", "r²SCAN can give a metal moments that are too large, or that the real one lacks, and can choose the wrong order."], "structure": {"cell": {"a": 4.262, "b": 9.391, "c": 5.423}, "sites": [["V", "4b", 0.25, 0.1679, 0], ["Ru", "4b", 0.25, 0.169, 0.4985], ["Ru", "4b", 0.25, 0.4139, 0.7467], ["Ir", "4b", 0.25, 0.4145, 0.2511]], "relaxed_in": "r²SCAN", "starting_structure": "a calculated one from the Open Quantum Materials Database"}, "values": {"log_moment_slope_with_log_volume": 7.94, "hydrostatic_bulk_modulus_GPa": 306}, "ground_state": {"method": "r²SCAN", "program": "dft", "energy_above_hull_meV_per_atom": 26, "magnetic_order": "ferromagnetic"}, "notes_on_the_results": {"notes": ["With 2% less and more volume (steps of 0.02 in ln V), and the shape and atoms relaxed, in the same magnetic order, the pressure changes by +6.43 and −5.81 GPa, which is a bulk modulus of 306 GPa. Each 1% of volume changes a by 0.30%, b by 0.36% and c by 0.34%.", "The integral of the spin density's size, which is 0.26 μB per atom, changes by −14.89% when squeezed and by +16.85% when stretched, so d ln m/d ln V is 7.94. The net moment changes by −0.011 and +0.005 μB per formula unit.", "The remaining notes are on the crystal's structure and ground state.", "Another structure of this formula, one from OQMD in space group P1, lies 20 meV per atom below the crystal."]}, "run_times": {"this_property": ["r²SCAN relaxation in a fixed cell, 6 runs (8 atoms, 864 k-points, spin-polarised): from 17 s (2 steps) to 52 s (3 steps) on 16 vCPUs, summing to 3.4 min."]}}